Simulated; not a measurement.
{"formula": "BaCaFe4O8", "space_group": "P-31m", "property": "electronic permittivity and Born charges", "method": {"name": "HSE06 perturbation theory, with the ions held, on the structure from r²SCAN+U (U = 2.5 eV on Fe), in its magnetic order", "program": "dft", "known_error": "In our tests of HSE06 on 15 magnetic insulators, beside four in which it gave no value or didn't finish, the electronic permittivity was typically 6% from the measured one, and no crystal's mean error was much over 10%, except in two compounds of Eu, whose values were 20 and 51% too high."}, "notes": ["The indices and the reflectance, at normal incidence, hold well below the gap and above the vibrations, and the polarisability is by Clausius and Mossotti's relation. A single permittivity is a mean over directions, and the single index and the reflectance follow from the mean electronic permittivity. The principal indices are listed lowest first, and the birefringence is their spread.", "Tensors have x along a and y in the plane of a and b, and a Born tensor is that of the atom at its site's listed position, with a row for each direction of the field. An element's sites are numbered in the structure's order.", "The structure's stability wasn't tested in HSE06.", "The remaining notes are on the crystal's structure and ground state.", "In our tests on oxides, the gap in r²SCAN with a U missed measured ones by 0.5 eV on average, and was about as often too wide as too narrow.", "r²SCAN+U can choose the wrong magnetic order, or give one to a crystal that really has none."], "values": {"electronic_permittivity": 3.97, "refractive_index": 1.99, "principal_refractive_indices": [1.928, 2.025, 2.025], "birefringence": 0.097, "reflectance_below_the_gap": 0.11, "electronic_polarisability_Å3_per_formula_unit": 23.3, "electronic_permittivity_tensor": [[4.1, 0, 0], [0, 4.1, 0], [0, 0, 3.72]], "born_charges_e": [{"site": "Ba", "mean": 2.49, "tensor": [[2.84, 0, 0], [0, 2.84, 0], [0, 0, 1.81]]}, {"site": "Ca", "mean": 2.87, "tensor": [[2.44, 0, 0], [0, 2.44, 0], [0, 0, 3.74]]}, {"site": "Fe", "mean": 2.77, "tensor": [[2.98, 0.31, 0], [-0.31, 2.98, 0], [0, 0, 2.37]]}, {"site": "O1", "mean": -1.73, "tensor": [[-1.32, 0, 0], [0, -1.32, 0], [0, 0, -2.55]]}, {"site": "O2", "mean": -2.17, "tensor": [[-1.84, 0, 0.27], [0, -3.0, 0], [0.53, 0, -1.65]]}]}, "structure": {"cell": {"a": 5.421, "c": 7.695}, "sites": [["Ba", "1a", 0, 0, 0], ["Ca", "1b", 0, 0, 0.5], ["Fe", "4h", "1/3", "2/3", 0.2403], ["O", "2c", "1/3", "2/3", 0], ["O", "6k", 0.3319, 0, 0.3031]], "relaxed_in": "r²SCAN+U (U = 2.5 eV on Fe)", "starting_structure": "a measured one from the Crystallography Open Database"}, "ground_state": {"method": "r²SCAN+U", "program": "dft", "energy_above_hull_meV_per_atom": 0, "magnetic_order": "antiferromagnetic"}, "run_times": {"this_property": ["HSE06 single point (14 atoms, 18 k-points, spin-polarised): 37 s on 16 vCPUs (AMD EPYC).", "HSE06 DFPT permittivity and Born charges with their ground state (14 atoms, 18 k-points, spin-polarised): 6.6 min on 16 vCPUs (AMD EPYC).", "Together these used 1.9 vCPU-hours."]}}